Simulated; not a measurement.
{"property": "adsorption energy", "adsorbate": "iPrOH", "adsorbate_name": "isopropanol", "adsorbate_formula": "C3H8O", "surface": "bare NiSi(010), in the setting Pnma, whose b is the shortest axis", "series": ["Adsorption of water and the alcohols, ROH, on bare NiSi(010), in the setting Pnma, whose b is the shortest axis, changing the group R", "Adsorption of iPrOH on bare silicides and aluminides, changing the compound"], "definition": "The energy of the slab with one adsorbate, less those of the relaxed clean slab and the free adsorbate, so that a negative one means binding. It has no zero-point, thermal or spin–orbit term.", "method": "Plane-wave PAW DFT, with a dipole correction and Gaussian smearing of 0.2 eV, extrapolated to none. r²SCAN+rVV10 relaxed the slabs at a cutoff of 570 eV with a shifted 2×2 mesh, and their energies are single points with a shifted 3×3 mesh. rev-vdW-DF2 and vdW-DF2 each relaxed the lowest structure and its references again, with no search of its own (so a looser form may be lower in it) and with the slab scaled to its own lattice, at 510 eV (570 for vdW-DF2). The free adsorbate is in a box, at Γ with 0.01 eV of smearing, relaxed from a conformer that the learned potential OrbMol chose. The DFT code's cutoffs are the middle of a smooth edge, and its single points have its search for lower electronic states. The slab's runs have no spin.", "slab": "The slab was cut from the bulk crystal, with 5 atomic layers. The lowest 2 are held at the bulk's places. Its cell has 40 Ni and 40 Si, and one adsorbate on one side, which is 0.89 per nm².", "search": "The learned potential PET-MAD with D3 and another learned potential proposed poses from 240 starts and 48 further moves. DFT took a few steps in 10 trials, and went on to relax 5. The search was for the whole molecule, and didn't look for its reactions, whose products may lie much lower. Starts were put in contact, so a barrier may lie between the gas and a structure here.", "known_errors": "This sort of face wasn't checked against measurements. On others r²SCAN+rVV10 mostly bound small adsorbates too strongly, with mean errors of 23% for atoms, radicals and CO on bare metals, 31% for other molecules there and 41% on bare conducting compounds. Against the RPA on its own structures, on Cu, Ru, Mo and TiN, r²SCAN+rVV10 bound molecules more strongly by 0.42 eV on average (44%, in 38 cases), and atoms and radicals by 0.45 eV (12%, in 17). rev-vdW-DF2 did so by 21% and 13%. In 70 random cases, two searches that were at least as thorough as this one differed by over 0.05 eV in five (by up to 1.2 eV, or about 50%), and in a sixth only one of them found a minimum with the molecule whole. So a lower structure is missed in a few per cent or more. In 25 cases, 1.3 to 2 times the area moved the energy by 0.02 eV on average (1%), and 0.19 at most. On ten metallic faces two more held layers moved CO's and O's energies by 0.06 eV on average (2%), and by 0.13 at most.", "notes": ["This five-layer slab takes a (1×2) distortion of up to 0.5 Å, which is calculated and not a measured one, and an adsorbate can change it.", "The energies here count from a higher, metastable form."], "adsorption_energy_eV": {"r²SCAN+rVV10": -1.28, "rev-vdW-DF2": -1.06, "vdW-DF2": -0.69}, "agreement": "The 3 functionals agree on the sign. They span 0.59 eV, or 46% of r²SCAN+rVV10's value.", "log10_of_the_desorption_rate_per_s": {"about": "Only an estimate, which takes the binding energy for the barrier. Its prefactor of 1e16 per second is assumed, and could be off by two or three powers of ten. Each 0.1 eV of error in the energy is about another, and r²SCAN+rVV10 mostly binds too strongly, so the true rate is probably higher, and may lie outside the range. A reaction may come first.", "150 °C": {"r²SCAN+rVV10": 1, "range_over_the_functionals": [1, 8]}, "300 °C": {"r²SCAN+rVV10": 5, "range_over_the_functionals": [5, 10]}}, "in_r²SCAN+rVV10": {"geometry": {"about": "A bond here is a distance within 0.4 Å of the sum of two covalent radii, or 0.3 Å with H.", "binding": "Its O is bonded to 1 Si of the surface.", "bonds_to_the_surface": {"adsorbate O (which had bonds to 1 C and 1 H) to surface Si": {"ang": [1.84], "bond_index_ICOBI": [0.48]}}, "height_of_its_lowest_O_over_the_outermost_Ni_and_Si_ang": 1.64, "its_most_changed_bonds_free_and_adsorbed_ang": {"C–O": [[1.432, 1.499]], "O–H": [[0.961, 1.002]], "C–C": [[1.519, 1.506], [1.513, 1.505]]}, "angles_free_and_adsorbed_deg": {"at its bonded O": [[108.0], [111.4]]}, "largest_move_in_the_slab_but_for_H_ang": {"Si": 0.08}, "shortest_distance_to_its_periodic_images_ang": 6.76}, "parts_of_the_energy_eV": {"straining_the_slab": 0.05, "straining_the_adsorbate": 0.16, "joining_the_two_in_those_shapes": -1.49}, "rVV10's_term_within_the_whole_eV": -0.33, "bader_charges_e": {"net_on_the_adsorbate's_atoms": -0.13, "at_its_closest_bonds_before_and_after": {"adsorbate O (which had bonds to 1 C and 1 H)": [-1.11, -1.29], "surface Si": [0.28, 0.75]}}, "dipole_of_the_free_adsorbate_debye": 1.6, "work_function_clean_and_covered_eV": [4.81, 3.83], "other_relaxed_structures": [{"binding": "Its O is bonded to 1 Si of the surface.", "closest_bonds": ["adsorbate O (which had bonds to 1 C and 1 H) to surface Si, 1.85 Å"], "energy_from_the_same_zero_eV": -1.24}, {"binding": "Its O is bonded to 1 Ni of the surface.", "closest_bonds": ["adsorbate O (which had bonds to 1 C and 1 H) to surface Ni, 2.10 Å"], "energy_from_the_same_zero_eV": -0.91}], "structure": {"about": "In Å, from the slab's nearest atom, with z along the outward normal.", "cell_ang": [[10.179, 0.0, 0.0], [0.0, 11.095, 0.0], [0.0, 0.0, 28.0]], "adsorbate": ["C -0.26 -0.69 3.40", "C 0.97 -0.10 2.76", "C 1.79 0.79 3.66", "O 0.49 0.75 1.62", "H -0.90 0.10 3.81", "H -0.83 -1.28 2.68", "H 0.05 -1.35 4.22", "H 1.58 -0.88 2.30", "H 2.65 1.20 3.13", "H 1.19 1.61 4.05", "H 2.16 0.20 4.49", "H 1.12 1.50 1.43"], "nearest_atoms_of_the_slab": ["Si 0.00 0.00 0.00", "Si 2.58 2.71 0.09", "Ni 0.88 -2.19 -0.14", "Ni -1.70 -1.45 -0.04", "Ni 0.97 1.65 -1.46", "Ni 3.39 -1.45 -0.01", "Ni 0.86 4.12 -0.01", "Si 1.90 -0.56 -1.44", "Ni -1.58 1.05 -1.35", "Ni 3.51 1.06 -1.38", "Si 2.68 -3.67 -0.02", "Si -0.64 3.27 -1.45"]}}, "as_the_other_functionals_relaxed_it": {"rev-vdW-DF2": {"lattice_longer_by_percent": 0.9, "bond_from_its_O_to_Si_ang": 1.88, "clean_slab's_largest_move_from_r²SCAN+rVV10's_scaled_one_ang": 0.5}, "vdW-DF2": {"lattice_longer_by_percent": 4.0, "bond_from_its_O_to_Si_ang": 1.96, "clean_slab's_largest_move_from_r²SCAN+rVV10's_scaled_one_ang": 0.5}}, "orbital_levels_from_the_vacuum_eV": {"about": "An empty level within 1.2 eV of the vacuum is left out.", "r²SCAN+rVV10": {"free_adsorbate": {"highest_filled": -6.49}}}, "runs_below": "They are those on the slab with its adsorbate, and any that ran out of memory. The references' had like inputs, and are left out with their warnings. The first steps were stopped after six on purpose, which the DFT code can call a failure.", "run_times": ["relaxations with a learned potential, and not DFT (92 atoms): 27 s on one shared H100.", "search for poses with the learned potential PET-MAD-S 1.6.0 and D3 (92 atoms): 1,292 s on 16 vCPUs (AMD EPYC).", "r²SCAN+rVV10 first steps from several poses in the DFT code, 3 runs (92 atoms): 836 to 1,157 s each on 8 vCPUs (AMD EPYC, Intel Xeon).", "r²SCAN+rVV10 relaxation, 5 runs (92 atoms): 289 to 1,718 s each on 8 vCPUs (AMD EPYC, Intel Xeon).", "run in the DFT code that needed more memory: 380 s on 8 vCPUs (AMD EPYC).", "r²SCAN+rVV10 single point (92 atoms): 869 s on 16 vCPUs (Intel Xeon).", "r²SCAN+rVV10 single point, 4 runs (92 atoms): 313 to 747 s each on 8 vCPUs (AMD EPYC, Intel Xeon).", "rev-vdW-DF2 relaxation (92 atoms): 1,914 s on 8 vCPUs (Intel Xeon).", "rev-vdW-DF2 single point (92 atoms): 286 s on 8 vCPUs (Intel Xeon).", "vdW-DF2 relaxation (92 atoms): 1,399 s on 8 vCPUs (Intel Xeon).", "vdW-DF2 single point (92 atoms): 110 s on 8 vCPUs (AMD EPYC)."]}